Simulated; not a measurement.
{"formula": "ZnGeO3", "space_group": "R-3", "property": "point defect", "of": {"defect": "Ge vacancy"}, "method": {"name": "r²SCAN supercell at one k-point, searched from several starting structures in PBEsol, corrected for its size, and set against HSE06's band edges", "program": "VASP 6.6.1, with our DFT code for the band edges and the permittivity, our DFT code for the search for higher spins, and pydefect 0.10.1 for the correction", "known_error": "This sort of defect wasn't checked systematically, but donors' levels deeper than 0.1 eV were 0.4 eV from measured ones on average, and anion vacancies' 0.6 eV, and localised holes were up to 0.8 eV too deep; formation energies were 0.5 eV off for Schottky and Frenkel pairs, nearly all in halides, and a like calculation of neutral oxygen vacancies was 0.8 eV off."}, "notes": ["Charges from +4 to −4 were calculated, in a supercell of 80 atoms whose images lie 9.9 Å apart. There, at one mean-value k-point, away from Γ, VASP relaxed 78 defect structures with PBEsol, and then, with r²SCAN, the best at each charge that the defect held. A relaxation stops, often at its first step in the second functional, once it is predicted to gain under 4 meV more in the first or 8 meV in the second, and that gain is counted. One that runs out of steps may have up to 50 meV left. The size correction (after Kumagai and Oba) uses a static permittivity of 11.9 to 18.6 by axis.", "At a charge of −2 or above, the vacancy's holes can bond the anions around it in many ways. So further starting structures brought those anions together, or moved one towards the empty site. The most promising new structures, if any, were also relaxed in r²SCAN, and count where it finds them clearly lower. A still lower one isn't ruled out.", "The remaining notes are on the crystal's structure and ground state.", "The gap in r²SCAN is typically 20 to 30% too narrow, by our tests."], "caution": "Some of these results are doubtful; see the notes after them.", "values": {"host_band_gap_eV": 4.42, "stable_charges": null, "transition_levels": [{"charges": "-2/-3", "above_valence_band_eV": null, "below_conduction_band_eV": null}, {"charges": "-3/-4", "above_valence_band_eV": 3.08, "below_conduction_band_eV": 1.33, "kind": "hole localised at the defect"}], "formation_energy_with_fermi_level_at_valence_band_top_eV": {"+1": 5.22, "0": 7.04, "-2": null, "-3": null, "-4": null}, "formation_energy_with_fermi_level_in_mid_gap_eV": null, "growth_for_these_energies": {"favours_the_defect": "most", "chemical_potentials_from_elements_at_0_K_eV": {"Ge": -3.25}, "in_equilibrium_with": ["the phases into which the crystal would decompose, in its place", "O₂ gas at 1000 K and 1 bar", "solid GeO₂ from the Materials Project"]}, "opposite_growth": {"chemical_potentials_from_elements_at_0_K_eV": {"Ge": 0.0}, "in_equilibrium_with": ["the phases into which the crystal would decompose, in its place", "elemental Ge"], "adds_to_formation_energy_eV": 3.25}, "unpaired_electrons": {"-3": null, "-4": null}}, "structure": {"cell": {"a": 4.966, "c": 13.852}, "sites": [["Zn", "6c", 0, 0, 0.1326], ["Ge", "6c", 0, 0, 0.3437], ["O", "18f", 0.015, 0.3765, 0.9237]], "relaxed_in": "r²SCAN", "starting_structure": "a calculated one from the Materials Project"}, "ground_state": {"method": "r²SCAN", "program": "our DFT code", "energy_above_hull_meV_per_atom": 16, "magnetic_order": "none"}, "notes_on_the_results": {"notes": ["Aligned by the mean electrostatic potential, HSE06's valence-band top lies 0.91 eV below r²SCAN's, and its conduction-band bottom 0.33 eV above r²SCAN's, whose gap is 3.18 eV with the supercell's settings. Unless it is said below, a deep level stays put while those edges move, so its depth changes by that edge's shift.", "At the level (−3/−4) the hole is localised on a single O (one with 1 Ge and 2 Zn neighbours). Its energy is taken from the orbital that it empties, in the distorted cell with that orbital filled, since r²SCAN would spread it out, and moves with the valence-band top from r²SCAN to HSE06.", "At a charge of −4, its 6 nearest O (at first 1.87 to 1.93 Å away) move about 0.2 Å outwards. At a charge of 0, one O atom nearby moves 2.8 Å, into the empty site, and then has 1 O at 1.48 Å, while 2 other O atoms move 1.6 to 2.7 Å, and 3 atoms have between them formed 2 O–O bonds of 1.49 Å. At a charge of +1, with one unpaired electron and 80% of the atoms' spin on three O, one O atom nearby moves 2.8 Å, into the empty site, and then has 1 O at 1.40 Å, while 2 other O atoms move 1.6 to 2.4 Å, and 3 atoms have between them formed 2 O–O bonds of 1.35 to 1.40 Å. At a charge of −3 the defect has the localised hole. 66% of its orbital is on one O, with 18% on another O nearby. The first O's bond to Ge, of 1.81 Å, lengthens by 0.09 Å, and its 2 bonds to Zn, of 1.88 to 2.00 Å, lengthen by 0.06 Å.", "These energies put the crystal 16 meV per atom above its competing phases of other formulas, which is within the functional's error, so it is taken as level with them, which narrows the chemical potentials' range or fixes them.", "Where a closed shell's last filled and first empty orbitals lay close in energy and were at least partly localised, our DFT code relaxed it in r²SCAN both without spin and as a triplet. For the charge of +4, where they lay 0.15 eV apart, the triplet was then relaxed in VASP too, and there it lies 0.52 eV lower than the closed shell, and so takes its place. For the charge of +2, where they lay 0.18 eV apart, the triplet was then relaxed in VASP too, and there it lies 0.16 eV lower than the closed shell, and so takes its place. No state with opposed spins and no net moment was sought.", "The following capture's numbers are only for information, and aren't settled, since it isn't known whether both of its states are stable. At a charge of +1 the defect can capture an electron from the conduction-band bottom, which frees 2.60 eV. The atoms then move, by 2.7 amu^½ Å in mass-weighted distance, and give 1.21 eV to phonons, so the emission peaks at 1.38 eV. Of that relaxation, 0.38 eV is the correction for the cell's size, mostly for the ions' polarisation beyond it. The motion and its forces are only those within the cell. By the forces that set off that motion, the phonons' mean energy is 77 meV, and so the Huang–Rhys factor is 16. That makes the band 0.72 eV wide at half its height in the cold, and 0.76 eV at 300 K. The two states' parabolas cross 0.39 eV up, which is the classical barrier to capture without light. Any error in HSE06's gap passes into these energies.", "States at a charge of +4, +3, +2, −1 and −2 aren't counted, since this method can't put a further, loosely held hole on the same footing as the trapped first one.", "With the Fermi level at the conduction-band bottom, Zn on Ge's site and a distant vacancy of Zn together may cost less, so there this vacancy may turn into such a pair. By this method a hole also traps itself in the perfect crystal, by 0.40 eV, so no more than the rest of its depth binds it to the defect. Whether a charge more positive than −2 is stable isn't known, since that turns on an energy that this method can't give.", "These numbers aren't settled, and are only for information. The charges that came out stable are +1, 0, −3 and −4. Counted from the valence-band top, the runs put the level (+1/0) at 1.82 eV and the level (0/−3) at 2.28 eV.", "O₂ is taken as no richer than at 1000 K and 1 bar, and all else is at 0 K. With the Fermi level near enough to the conduction-band bottom its energy is below zero, so it would form until it had pushed the Fermi level back.", "The size correction reaches 3.6 eV, so the energy at a charge of −4 is less sure. Only the nearest neighbours are listed, so longer bonds may be left out. HSE06 often makes so wide a gap too narrow, by a few tenths of an eV or, in the widest, by over 2 eV, so levels may lie further from one edge or both than is given, and one just inside the true gap may be missed. The edges' error also passes into the formation energies of charged states, and of those with a shallow or localised carrier.", "Separate calculations, on this crystal or similar ones, suggest that, at a charge of −2, −3 or −4, the vacancy may have a lower structure than this search found, in which an atom of another element has left its own site for the empty one. So the values that this is estimated to change most aren't given, and others may be off by some tenths of an eV. The other values and notes are for the structures that were found, which may persist behind a barrier that wasn't calculated.", "The remaining notes are on the crystal's structure and ground state.", "Learned potentials relaxed some other structures of this formula and put them higher, and DFT didn't calculate them, so one may still be lower."]}, "run_times": {"this_property": ["Our DFT code, r²SCAN single point (10 atoms, 98 k-points): 5 s on 4 vCPUs (Intel Xeon 6975P-C).", "Our DFT code, HSE06 single point with band energies (10 atoms, 4×4×4 k-mesh, bands at 1 k-point): 23 s on 16 vCPUs (AMD EPYC).", "Our DFT code, r²SCAN single point with band energies (10 atoms, 6×6×6 k-mesh, bands at 4 k-points): 7 s on 4 vCPUs (Intel Xeon Platinum 8175M).", "Our DFT code, r²SCAN DFPT Γ-point phonons, permittivity and Born charges with their ground state (10 atoms, 98 k-points, further k-points of its own for the field's response): 24 s on 4 vCPUs (AMD EPYC).", "pydefect, finite-size charge corrections, 87 runs: 2 to 4 s each on 4 vCPUs (AMD EPYC), summing to 3.6 min.", "Our DFT code, r²SCAN relaxation of a supercell's atoms, to compare its spins, 4 runs (79 atoms, 1 k-point): from 94 s (5 steps) to 6.7 min (spin-polarised, 5 steps) on 4 vCPUs (Intel Xeon), summing to 14 min.", "Its runs, timed or not, include those on the perfect crystal, and any on an element, but not those behind its hull of competing phases."]}}